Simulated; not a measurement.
{"property": "capture of carriers at a defect's level", "host": "rock-salt MgO", "formula": "MgO", "space_group": "Fm-3m", "defect": "Mn on a site of Mg", "symbol": "Mn_Mg", "level": "(+1/0)", "series": ["Capture at the levels of Mn_Mg in rock-salt MgO", "Capture at the (+1/0) level of Mn_Mg in rock-salt MgO, alone and with a neighbouring defect", "Capture at the (+1/0) level of defects on a site of Mg in rock-salt MgO", "Capture at the (+1/0) level of Mn on a cation's site, in several hosts"], "method": "Every value is calculated by DFT, and not measured, in our plane-wave PAW DFT code. Each is under its method's name: the screened hybrid HSE06; DD-r²SCAN, which is r²SCAN with a share of 1/ε∞ = 0.333 of unscreened exact exchange; the middle-range hybrid HISS; or plain r²SCAN, whose gap is too narrow. The cell has 160 sites, on r²SCAN's lattice, with one mean-value k-point and smooth cutoffs centred on 510 eV (HSE06 and HISS) and 540 eV (DD-r²SCAN and r²SCAN). Each charge's start came from a search of many sites, shapes and spins in r²SCAN and HSE06. HSE06 relaxed those starts. To find two states that a downhill path joins, one charge's structure is then given the other charge and relaxed. Each method relaxed both states at those spins, and followed each along the line through the minima, with closed shells kept unpolarised. Lower electronic states were searched for at both minima's structures, and not at the other points. The points take a looser SCF tolerance than the default, which moved a test's energy by under 0.2 meV. Where the carrier leaves its orbital on the defect, the difference of the two curves is extended as a straight line. Levels have Kumagai and Oba's correction (Phys. Rev. B 89, 195205), and count from that method's own band edges. The ions beyond the cell are added, as a second vibration that a point charge displaces, to the relaxation energies, Huang–Rhys factors, light, barriers and cross-sections. Cross-sections follow Alkauskas, Yan and Van de Walle (Phys. Rev. B 90, 075202), on each method's anharmonic curves. All take HSE06's electron–phonon coupling with the bands within 26 meV of the edge, uncorrected for the cell's charge, and a point charge's Sommerfeld factor at HSE06's harmonic mean mass. That analysis is by our own code. There is no spin–orbit coupling, dispersion term, vibrational entropy or narrowing of the gap by vibrations.", "lab_check": {"result": "This kind missed most of the marks that were set before it was compared with measurements. Only its levels passed. The figures are HSE06's, mostly for Si, Ge and GaN, and no gate oxide or silicon nitride was checked.", "levels": "Passed in HSE06 and DD-r²SCAN, and missed in the other two. 55 of 57 were found, and missed by 0.13 eV on average (10% of the gap), and by up to 0.67. DD-r²SCAN's missed by 0.13, HISS's by 0.18 and r²SCAN's by 0.28. Differences within a host missed by 0.14 eV, which is 90% of their mean size, though those over 0.2 eV had the right sign in 93% of pairs. The only three in oxides (Ga₂O₃ and ZnO) were all about 0.4 eV too shallow (34 to 71% of their depth). HSE06's gaps of GaN and AlN are 8% too narrow, and the other hybrids' 5 to 16% too wide. Oxides' gaps may be further off.", "relaxation_energies": "Missed. 20 were too large by 0.17 eV on average (53% of the measured mean), as an offset and not a factor, and the other hybrids' were larger still. In GaN about 0.07 eV of that comes from how the measured ones are defined. Changes within a host were good to 28%, and those over 0.1 eV had the right sign in 96% of pairs. Ten phonon energies were 37% too low, largely as they leave out the ions beyond the cell.", "light": "Missed. All 16 energies were too low, by 0.45 eV on average (17%; DD-r²SCAN's missed by 12% and HISS's by 11%) and by up to 1.3 in ZnO, though changes over 0.2 eV within a host all had the right sign. Ten widths in GaN were within 11% on average, but their order was unreliable.", "cross_sections": "Missed badly. 30 of 44 got a value. The 16 that release under three times their relaxation energy were off by a median factor of 10, and by up to 10⁵. The other 14 were off by a median factor of about 6,000, and by up to 10¹⁰ or more, nearly all too low, as were all 7 at attractive centres.", "barriers": "Missed. The cross-sections' own had a value for only 11, which missed by 0.02 eV on average, or as much as their size. Of the 16 classical barriers on the curves, 8 were under 0.1 eV, and the rest were 0.12 to 2.3 eV. So a high barrier or a small cross-section here doesn't show that the real capture is slow."}, "known_error": "A random sample, of 69 levels of 25 defects, was repeated in HSE06 in a cell about twice as large, at one k-point. In gaps over 2 eV the levels moved by 0.3% of the gap on average, the relaxation energies by 1.5% of their mean and the barriers by 5% of theirs. In narrower gaps those were 1.3%, 7% and 27%, the last mostly in a few cases. Cross-sections typically moved under twofold, but at worst by over 10⁵ (in Ge). By the later, fuller set of those repeats, about one in nine distances between the minima, and one in seven Huang–Rhys factors, moved by 10% or more. Searching 26 crossings in all coordinates changed their barriers by about 20% of their mean, and lowered 5 by over 0.1 eV. In a small cell, VASP's HSE06 repeated 172 sums of the two relaxation energies to 0.3% of their mean in the wider gaps, and to 0.5% in the narrower. In one more it ended in another electronic state, and was 55% higher. A barrier that rests on an extended curve is rough. Searching 47 defects again, with three times the random moves, found a state that was over 0.1 eV lower at 5 of their 154 stable charges (3%), all in oxides.", "definitions": "Q is the mass-weighted distance along the straight line from the higher charge's minimum (x = 0) to the lower's (x = 1). A charge's relaxation energy is its energy at the other's structure above its own minimum. Its phonon energy is from the cell's curvature along Q about that minimum, and its Huang–Rhys factor counts the phonons in its relaxation. A barrier on the curves is the least classical energy at which the two states meet, with the carrier at its band's edge. Tunnelling or a crossing off the line can make a real activation energy far lower, and a repulsive centre's field adds to it. Marcus's is (released − λ)²/4λ, for the mean relaxation energy λ, where the two are within twofold. A capture is inverted if it releases more than the final charge's relaxation energy. Light's energies are vertical ones, between the level and that band's edge. They're given where they lie in the gap and both charges keep the carrier on the defect, and don't show that it glows. A width is at half height, for a Gaussian. It takes one vibration along the line for all those in the cell, and so is narrower than they would give wherever soft and stiff ones both take part. A cross-section is for direct capture by many phonons alone, into one final structure, and is the coefficient over √(3kT/m), with the density-of-states mass. It leaves out capture through excited or hydrogen-like states, other vibrations, Auger capture and light, so a real one can be far larger. The carrier is taken to be in its band, though many oxides trap holes by themselves. A host's atom between the sites, with an empty site beside it, has sometimes just swung aside by about 1 Å, with its bonds whole. A small v is a vacancy.", "band_gap_eV": {"HSE06": 6.54, "DD-r²SCAN": 8.62, "HISS": 7.81, "r²SCAN": 5.69}, "level_above_valence_band_eV": {"HSE06": 2.66, "DD-r²SCAN": 3.38, "HISS": 3.04, "r²SCAN": 2.23}, "distance_between_the_minima_u½Å": {"HSE06": 1.64, "DD-r²SCAN": 1.67, "HISS": 1.69, "r²SCAN": 1.57}, "longest_move_of_an_atom_Å": {"HSE06": 0.18, "DD-r²SCAN": 0.19, "HISS": 0.19, "r²SCAN": 0.17}, "part_of_each_relaxation_energy_from_ions_beyond_the_cell_eV": 0.42, "states": [{"charge": 1, "net_spin_μB": 4, "structure_in_HSE06": "One Mn lies on a 6-fold site of Mg, with 6 O at 1.97 to 2.16 Å.", "relaxation_energy_eV": {"HSE06": 1.6, "DD-r²SCAN": 1.71, "HISS": 1.75, "r²SCAN": 1.45}, "phonon_energy_meV": {"HSE06": 65, "DD-r²SCAN": 67, "HISS": 67, "r²SCAN": 63}, "Huang_Rhys_factor": {"HSE06": 23.0, "DD-r²SCAN": 24.0, "HISS": 25.0, "r²SCAN": 21.0}}, {"charge": 0, "net_spin_μB": 5, "structure_in_HSE06": "One Mn lies on a 6-fold site of Mg, with 6 O at 2.16 Å.", "relaxation_energy_eV": {"HSE06": 1.81, "DD-r²SCAN": 1.94, "HISS": 1.96, "r²SCAN": 1.66}, "phonon_energy_meV": {"HSE06": 65, "DD-r²SCAN": 66, "HISS": 66, "r²SCAN": 64}, "Huang_Rhys_factor": {"HSE06": 26.0, "DD-r²SCAN": 28.0, "HISS": 28.0, "r²SCAN": 24.0}}], "electron_capture": {"reaction": "Mn_Mg(+1) + e⁻ → Mn_Mg(0)", "centre": "attractive", "energy_released_eV": {"HSE06": 3.88, "DD-r²SCAN": 5.24, "HISS": 4.77, "r²SCAN": 3.46}, "barrier_rests_on_an_extended_curve_in": "r²SCAN", "Marcus's_barrier_eV": {"HSE06": 0.69, "DD-r²SCAN": 1.6, "HISS": 1.15, "r²SCAN": 0.58}, "emitted_light_eV": {"HSE06": 2.07, "DD-r²SCAN": 3.31, "HISS": 2.81, "r²SCAN": 1.8}, "its_width_at_0_K_eV": {"HSE06": 0.86, "DD-r²SCAN": 0.9, "HISS": 0.91, "r²SCAN": 0.83}, "absorbed_light_that_frees_the_carrier_eV": {"HSE06": 5.48, "DD-r²SCAN": 6.95, "HISS": 6.53, "r²SCAN": 4.91}, "doubts_on_the_cross_section": "The coupling along the line is very weak, as it is where symmetry forbids it, so other vibrations, or a band just past the edge, may carry the capture. An attractive centre often captures much faster through its hydrogen-like states.", "direct_multiphonon_cross_section_at_300_K_cm²": {"HSE06": 3.3e-22, "DD-r²SCAN": "under 1e-24", "HISS": "under 1e-24", "r²SCAN": 1.6e-21}, "in_HSE06": {"coupling_eV_per_u½Å": 0.0022, "coupling_taken_at": "Mn_Mg(+1)", "Sommerfeld_factor_at_300_K": 9.9, "coefficient_at_300_K_cm³_per_s": 6.4e-15, "cross_section_cm²": {"150 K": 2.7e-22, "450 K": 8.3e-22}, "its_activation_energy_near_300_K_eV": 0.04}}, "hole_capture": {"reaction": "Mn_Mg(0) + h⁺ → Mn_Mg(+1)", "centre": "neutral", "energy_released_eV": {"HSE06": 2.66, "DD-r²SCAN": 3.38, "HISS": 3.04, "r²SCAN": 2.23}, "barrier_rests_on_an_extended_curve_in": "HSE06, DD-r²SCAN, HISS and r²SCAN", "Marcus's_barrier_eV": {"HSE06": 0.13, "DD-r²SCAN": 0.33, "HISS": 0.19, "r²SCAN": 0.07}, "emitted_light_eV": {"HSE06": 1.06, "DD-r²SCAN": 1.67, "HISS": 1.28, "r²SCAN": 0.78}, "its_width_at_0_K_eV": {"HSE06": 0.74, "DD-r²SCAN": 0.73, "HISS": 0.77}, "absorbed_light_that_frees_the_carrier_eV": {"HSE06": 4.47, "DD-r²SCAN": 5.32, "HISS": 5.0, "r²SCAN": 3.89}, "doubts_on_the_cross_section": "The coupling along the line is very weak, as it is where symmetry forbids it, so other vibrations, or a band just past the edge, may carry the capture.", "direct_multiphonon_cross_section_at_300_K_cm²": {"HSE06": 3.9e-21, "DD-r²SCAN": 1.8e-23, "HISS": 8.2e-22, "r²SCAN": 1.5e-20}, "its_range_among_the_hybrids_in_decades": 2.3, "in_HSE06": {"coupling_eV_per_u½Å": 0.0002, "coupling_taken_at": "Mn_Mg(+1)", "Sommerfeld_factor_at_300_K": 1.0, "coefficient_at_300_K_cm³_per_s": 3.1e-14, "cross_section_cm²": {"150 K": 3.9e-21, "450 K": 5.5e-21}, "its_activation_energy_near_300_K_eV": 0.01}}, "agreement_between_methods": {"the_level_lies": {"in the gap's lower half": "HSE06, DD-r²SCAN, HISS and r²SCAN"}, "the_lower_barrier_on_the_curves_is": {"the hole's": "HSE06, DD-r²SCAN, HISS and r²SCAN"}, "the_electron's_capture_is": {"inverted": "HSE06, DD-r²SCAN, HISS and r²SCAN"}, "the_hole's_capture_is": {"inverted": "HSE06, DD-r²SCAN, HISS and r²SCAN"}, "range_of_λ_among_the_hybrids_as_percent_of_its_mean": 8}, "atoms_in_HSE06": {"orbital_that_takes_the_carrier": "By Löwdin's projections at x = 0.5 and one k-point, which can make like atoms differ, it has 56% on Mn1 (mostly d), 10% on O1 (mostly p), 10% on O2 (mostly p), 10% on O4 (mostly p) and 10% on O3 (mostly p), and 0% on the half of the atoms that is furthest from the defect.", "bonds_and_near_distances_that_change_most_Å_from_+1_to_0": ["Mg2–O2 2.260 → 2.061", "O1–Mg1 2.259 → 2.061", "Mg3–O3 2.258 → 2.061", "Mg4–O4 2.258 → 2.061", "O1–Mn1 1.975 → 2.158", "O2–Mn1 1.975 → 2.157"], "columns": "atom | place at x = 0, in Å from the defect's middle | move to x = 1, in Å | moments at x = 0 and 1, in μB | Bader charges likewise", "nearest_atoms": ["Mn1 | 0.00 0.00 0.00 | 0.00 0.00 0.00 | 3.63 4.45 | 1.82 1.45", "O1 | 0.00 -1.98 0.00 | 0.00 -0.18 0.00 | 0.03 0.07 | -1.59 -1.69", "O2 | 0.00 1.98 0.00 | 0.00 0.18 0.00 | 0.03 0.07 | -1.59 -1.69", "O3 | 0.00 0.00 1.98 | 0.00 0.00 0.18 | 0.03 0.07 | -1.59 -1.69", "O4 | 0.00 0.00 -1.98 | 0.00 0.00 -0.18 | 0.03 0.07 | -1.59 -1.69", "O5 | 2.17 0.00 0.00 | -0.01 0.00 0.00 | 0.08 0.07 | -1.67 -1.69", "O6 | -2.17 0.00 0.00 | 0.01 0.00 0.00 | 0.08 0.07 | -1.68 -1.69", "Mg1 | 0.00 -4.23 0.00 | 0.00 0.02 0.00 | 0.00 0.00 | 1.74 1.74", "Mg2 | 0.00 4.23 0.00 | 0.00 -0.01 0.00 | 0.00 0.00 | 1.74 1.74", "Mg3 | 0.00 0.00 4.24 | 0.00 0.00 -0.02 | 0.00 0.00 | 1.74 1.74", "Mg4 | 0.00 0.00 -4.24 | 0.00 0.00 0.02 | 0.00 0.00 | 1.74 1.74"]}, "curves_in_HSE06": {"columns": "x | Q in u½Å | the cell's energy in eV above its own minimum, of Mn_Mg(+1) | of Mn_Mg(0). Brackets mark a point that the curve leaves out, as one charge's electrons are changing their state there or before it, and a dash one that wasn't obtained.", "points": ["-1.23 | -2.02 | 2.633 | –", "-0.94 | -1.54 | 1.427 | (5.422)", "-0.64 | -1.05 | 0.623 | 3.898", "-0.33 | -0.54 | 0.157 | 2.509", "0.00 | 0.00 | 0.000 | 1.385", "0.25 | 0.41 | 0.081 | 0.769", "0.50 | 0.82 | 0.313 | 0.338", "0.75 | 1.23 | 0.684 | 0.084", "1.00 | 1.64 | 1.183 | 0.000", "1.32 | 2.17 | (1.797) | 0.140", "1.67 | 2.74 | – | 0.607", "2.00 | 3.29 | – | 1.416", "2.34 | 3.85 | – | 2.626"]}, "host_crystal": {"primitive_cell_Å": ["2.1019 -2.1019 0.0000", "-2.1019 0.0000 -2.1019", "2.1019 2.1019 0.0000"], "supercell_matrix": [[1, 4, 5], [-1, -2, 3], [3, -2, -1]], "nearest_image_Å": 12.6, "means_over_directions_in_r²SCAN": {"optical_permittivity": 3.01, "static_permittivity": 9.8, "mean_longitudinal_optical_phonon_meV": 89}, "masses_of_one_band_and_valley_in_HSE06": {"electron": {"density_of_states": 0.36, "harmonic_mean": 0.36}, "hole": {"density_of_states": 2.3, "harmonic_mean": 0.86}}}, "run_times": ["HSE06 relaxation and search for lower electronic states in our DFT code, 3 runs (160 atoms): 24 to 38 s each on one H100.", "HSE06 in our DFT code: both charges' relaxations, the points of both curves, and the searches for lower electronic states (160 atoms): 221 s on one H100.", "HSE06 relaxation of the perfect supercell, and band edges in the primitive cell, in our DFT code (160 atoms): 14 s on one H200.", "HSE06 electron–phonon couplings with the band edges in our DFT code (160 atoms): 79 s on one H100.", "DD-r²SCAN in our DFT code: both charges' relaxations, the points of both curves, and the searches for lower electronic states (160 atoms): 281 s on one H100.", "DD-r²SCAN relaxation of the perfect supercell, and band edges in the primitive cell, in our DFT code (160 atoms): 20 s on one H200.", "HISS in our DFT code: both charges' relaxations, the points of both curves, and the searches for lower electronic states (160 atoms): 269 s on one H100.", "HISS relaxation of the perfect supercell, and band edges in the primitive cell, in our DFT code (160 atoms): 35 s on one H200.", "r²SCAN in our DFT code: both charges' relaxations, the points of both curves, and the searches for lower electronic states (160 atoms): 1,386 s on 32 vCPUs (AMD EPYC 9755).", "r²SCAN relaxation of the perfect supercell, and band edges in the primitive cell, in our DFT code (160 atoms): 13 s on 32 vCPUs (AMD EPYC)."]}